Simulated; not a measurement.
{"material": "amorphous SiO₂/largely crystalline HfO₂ with an oxide layer of 50% Al and 50% P", "family": "dipole layers between amorphous silica and largely crystalline hafnia", "design": {"dopant": "P", "codopant": "Al", "share": 50}, "added_cations_1e14_per_cm2": {"Al": 3.63, "P": 3.63}, "method": "Learned potentials made this structure. NEP89 quenched the two films, and PET-MAD relaxed them, and then, with every mass set to 25 u, melted the middle of the stack at 5000 K, held it at 3200 K for 4.5 ps, cooled it to 1400 K in 9 ps and then to 100 K, and relaxed it. r²SCAN at 500 eV (PAW, Γ point, dipole correction) then relaxed it for up to 12 steps, towards 0.12 eV/Å. Atoms tagged 0 stayed where the potentials put them, and those tagged 2 moved as one body. The undoped stacks' and crystalline oxides' values were calculated beforehand in the DFT code, with the same PAW files. A threshold shift is the vacuum step of a blank, which is the same stack with a layer of HfO₂, less this stack's. In trials with P alone, no chain of bonds joined the silica to the hafnia in 3 of 16 cells. The shift of such a cell is that of two separate faces with the oxide between them, and not of a bonded gate stack.", "check_against_measurements": "This method missed its check: for six elements, differences between mean shifts were 0.32 V off, where 0.25 was allowed and predicting no change gives 0.44. That supports a large change's direction, and not its size. The other quantities are unchecked. Measured with Al alone, in other stacks: +40 mV for each 10¹⁴/cm² (Suarez-Segovia et al., IEEE Electron Device Letters), and +0.12 V for 0.56 nm of its oxide (Zheng et al., IEEE Transactions on Electron Devices, 2022). No measured shift was compared for P.", "limits": "There is no silicon channel, gate metal or fixed charge, and the layer was put at the interface by hand. The potentials have no explicit long-range electrostatics. PET-MAD's energies favour large dipoles more than r²SCAN's do, so it probably exaggerates differences between layers. The slab's free faces can set its gap. The melt's height is fixed by an assumed volume for each oxide, which the added thickness mostly repeats.", "note": "This is one small glass. Its step scatters from glass to glass by 0.6 to 1.2 V, depending on the layer, so only the mean of many is a prediction. A state's shares are as the DFT code divides it among the atoms, and another division would give other shares.", "zero_of_the_shifts": "The blank only adds HfO₂ to HfO₂, which should shift nothing, yet its vacuum step lies 0.26 ± 0.05 V from that of the stack with no layer, for an unknown cause. So the zero of these shifts is unsure by about that much, and those from the blank were mostly more negative than the measured ones. This layer's mean shift is negative from the blank and positive from the stack with no layer, so the calculation doesn't show which way it moves a threshold.", "threshold_shift_of_all_cells_V": {"mean": -0.025, "standard_error": 0.11, "cells": 124, "mean_from_the_stack_with_no_layer": 0.246}, "r2SCAN": {"vacuum_step_hafnia_less_silica_eV": -1.94, "slab_gap_eV": 3.642, "highest_filled_state_shares": {"O": 0.95, "Si": 0.05, "Hf": 0.0, "Al": 0.0, "P": 0.0}, "lowest_empty_state_shares": {"O": 0.44, "Si": 0.0, "Hf": 0.55, "Al": 0.0, "P": 0.0}, "threshold_shift_V": -0.446, "largest_force_left_eV_per_angstrom": 0.083, "dopants": {"Al": {"effective_coordination_number": 4.17, "oxygen_bond_angstrom": 1.785, "share_of_its_oxygens_on_Si": 0.12, "share_of_its_oxygens_on_Hf": 0.47}, "P": {"effective_coordination_number": 3.98, "oxygen_bond_angstrom": 1.536, "share_of_its_oxygens_on_Si": 0.19, "share_of_its_oxygens_on_Hf": 0.31}}, "Si_O_Si_bridges": 45, "oxygens_on_one_Si": 7, "O_O_bonds": 0}, "structure_from_the_learned_potentials": {"cell_angstrom": [10.5, 10.5, 30.0], "elements": "O Si Si Si O O O Si O O O Si Si O Si O Si Si Si O Si O O Si O O O Si Si O O O O O Si O O Si O O Si O O O O Si O O Si O O O O Si O Si O O O Si Si O O Si O O O O O O O O Hf O O Hf O O O O Hf O O Hf Hf O Hf O O O Hf O Hf O O O O O Hf O Hf O O O Hf O O Hf O O Hf Hf O O Hf O O O O Hf Hf O O O O Hf O Hf O O Hf O O O Hf O O O Hf O Hf O O Hf O O O O O Al O O P O Al O O P P Al O P O O O O O Al", "tags": "111000111110010001101110010110011100010110000011001010110000011100100001212122111212211222111112212121112212111121222211221111222212112222221121111111111111111111111111", "positions_angstrom": [[2.109, 4.11, 11.772], [3.82, 4.25, 11.581], [6.404, 7.323, 9.426], [1.159, 3.825, 6.232], [6.919, 7.622, 6.248], [6.469, 1.469, 6.47], [10.043, 4.38, 10.218], [9.006, 3.758, 11.286], [1.397, 1.893, 13.205], [7.546, 0.265, 11.333], [1.054, 9.714, 13.64], [8.874, 3.632, 6.558], [10.361, 4.846, 8.733], [4.922, 0.1, 11.073], [3.841, 4.795, 6.036], [1.033, 4.197, 7.819], [7.846, 0.888, 7.147], [8.251, 1.136, 10.19], [4.229, 9.368, 10.302], [4.77, 3.497, 5.637], [6.595, 5.473, 11.997], [9.821, 0.891, 10.254], [3.333, 0.328, 13.151], [8.081, 8.376, 7.132], [1.217, 0.791, 8.469], [8.035, 4.733, 12.132], [1.856, 8.238, 7.65], [6.175, 0.028, 12.117], [0.547, 0.002, 9.733], [8.982, 2.022, 6.851], [10.392, 9.069, 9.102], [5.395, 4.476, 12.268], [3.122, 8.509, 11.144], [6.746, 6.454, 13.369], [2.26, 1.358, 7.366], [3.602, 4.779, 7.635], [3.718, 9.927, 8.86], [1.071, 3.416, 12.762], [2.317, 4.683, 5.444], [8.038, 2.703, 10.537], [4.253, 1.666, 13.147], [7.567, 8.204, 8.691], [1.594, 2.268, 6.218], [10.159, 4.002, 5.606], [4.715, 6.122, 5.714], [6.066, 3.047, 6.52], [3.722, 5.959, 11.509], [5.46, 8.37, 10.147], [0.318, 7.854, 8.125], [0.245, 6.421, 8.899], [1.477, 0.061, 11.107], [8.157, 9.908, 6.591], [3.92, 2.608, 11.949], [4.162, 3.597, 8.578], [10.014, 3.213, 12.399], [3.107, 7.244, 12.162], [7.372, 3.883, 5.996], [3.384, 2.216, 8.179], [7.768, 0.681, 8.732], [3.17, 9.232, 7.483], [5.41, 7.195, 6.724], [4.126, 4.092, 10.024], [6.775, 6.267, 10.59], [1.744, 0.342, 12.732], [5.585, 6.609, 8.239], [2.811, 0.039, 6.59], [1.019, 4.69, 13.928], [9.612, 7.793, 7.005], [8.996, 4.578, 7.88], [4.389, 8.449, 6.792], [5.712, 3.369, 8.092], [3.882, 7.629, 13.546], [4.225, 0.049, 24.128], [3.607, 10.229, 18.494], [5.697, 0.05, 22.743], [4.091, 8.75, 17.192], [2.932, 8.807, 24.5], [8.217, 7.048, 22.548], [8.017, 8.807, 17.347], [0.915, 1.911, 20.93], [9.459, 1.884, 20.753], [8.221, 3.549, 22.549], [4.239, 8.261, 20.59], [4.225, 3.55, 24.13], [6.809, 5.302, 23.034], [7.06, 8.6, 20.874], [3.314, 3.747, 20.499], [5.692, 7.051, 22.74], [0.126, 1.799, 24.551], [0.126, 8.801, 24.553], [7.271, 3.973, 19.589], [10.166, 4.589, 17.168], [0.573, 4.776, 19.0], [3.559, 1.76, 20.277], [5.132, 3.518, 19.078], [2.972, 0.051, 22.542], [5.373, 8.798, 24.556], [5.551, 0.168, 20.11], [9.477, 3.549, 24.131], [2.527, 4.205, 18.611], [1.559, 5.304, 23.028], [7.25, 2.282, 20.565], [8.431, 4.95, 15.331], [3.988, 1.93, 16.899], [1.562, 1.802, 23.027], [0.441, 7.053, 22.738], [6.002, 8.341, 18.583], [6.812, 1.8, 23.036], [6.498, 0.65, 17.769], [1.702, 5.085, 20.889], [5.597, 8.038, 14.346], [7.253, 9.942, 19.332], [5.697, 3.551, 22.743], [1.837, 8.886, 20.826], [1.561, 8.802, 23.026], [0.446, 0.051, 22.737], [0.124, 5.301, 24.553], [5.37, 5.301, 24.556], [4.16, 5.622, 20.263], [4.871, 1.483, 18.7], [9.475, 7.05, 24.13], [8.223, 0.044, 22.55], [6.878, 5.384, 20.92], [9.415, 3.728, 19.782], [7.788, 3.874, 17.553], [3.499, 10.111, 20.563], [2.97, 3.552, 22.546], [9.48, 0.048, 24.129], [8.183, 5.302, 24.504], [8.186, 1.802, 24.505], [2.467, 7.041, 20.243], [2.93, 5.306, 24.499], [5.367, 9.664, 15.694], [8.988, 0.401, 19.607], [6.81, 8.8, 23.033], [2.965, 7.06, 22.544], [0.444, 3.552, 22.738], [2.933, 1.803, 24.499], [4.222, 7.052, 24.128], [5.374, 1.8, 24.556], [5.844, 7.097, 20.31], [6.118, 2.222, 15.662], [8.183, 8.8, 24.506], [4.334, 5.267, 17.978], [5.472, 7.134, 16.291], [1.083, 6.983, 14.945], [1.536, 6.834, 12.515], [9.785, 6.427, 13.309], [6.168, 5.881, 18.55], [1.176, 8.78, 15.102], [0.808, 6.648, 19.115], [6.306, 9.168, 12.943], [0.75, 6.206, 13.689], [3.412, 7.053, 18.236], [8.314, 6.292, 14.202], [5.812, 1.187, 13.21], [8.065, 10.4, 15.435], [8.627, 9.068, 15.944], [4.698, 2.768, 15.83], [6.501, 0.515, 15.994], [8.006, 7.899, 15.066], [8.691, 4.894, 16.845], [3.953, 2.601, 14.499], [4.651, 4.248, 16.237], [8.389, 6.302, 17.388], [2.573, 8.922, 16.098], [10.123, 9.047, 15.948], [6.861, 7.235, 17.448]]}, "structure_after_r2SCAN": {"cell_angstrom": [10.5, 10.5, 30.0], "elements": "O Si Si Si O O O Si O O O Si Si O Si O Si Si Si O Si O O Si O O O Si Si O O O O O Si O O Si O O Si O O O O Si O O Si O O O O Si O Si O O O Si Si O O Si O O O O O O O O Hf O O Hf O O O O Hf O O Hf Hf O Hf O O O Hf O Hf O O O O O Hf O Hf O O O Hf O O Hf O O Hf Hf O O Hf O O O O Hf Hf O O O O Hf O Hf O O Hf O O O Hf O O O Hf O Hf O O Hf O O O O O Al O O P O Al O O P P Al O P O O O O O Al", "tags": "111000111110010001101110010110011100010110000011001010110000011100100001212122111212211222111112212121112212111121222211221111222212112222221121111111111111111111111111", "positions_angstrom": [[2.112, 4.103, 11.794], [3.82, 4.245, 11.584], [6.402, 7.325, 9.423], [1.159, 3.825, 6.232], [6.919, 7.622, 6.248], [6.469, 1.469, 6.47], [10.046, 4.377, 10.221], [9.003, 3.758, 11.281], [1.375, 1.896, 13.216], [7.53, 0.28, 11.346], [1.018, 9.722, 13.65], [8.874, 3.632, 6.558], [10.361, 4.846, 8.733], [4.91, 0.093, 11.083], [3.841, 4.795, 6.036], [1.033, 4.197, 7.819], [7.846, 0.888, 7.147], [8.243, 1.137, 10.19], [4.226, 9.364, 10.298], [4.77, 3.497, 5.637], [6.597, 5.472, 11.991], [9.814, 0.89, 10.255], [3.295, 0.32, 13.154], [8.081, 8.376, 7.132], [1.217, 0.791, 8.469], [8.042, 4.744, 12.132], [1.856, 8.238, 7.65], [6.161, 0.02, 12.125], [0.537, 0.003, 9.726], [8.982, 2.022, 6.851], [10.392, 9.069, 9.102], [5.396, 4.478, 12.267], [3.121, 8.509, 11.15], [6.733, 6.445, 13.371], [2.26, 1.358, 7.366], [3.602, 4.779, 7.635], [3.718, 9.927, 8.86], [1.059, 3.421, 12.772], [2.317, 4.683, 5.444], [8.031, 2.704, 10.543], [4.224, 1.648, 13.152], [7.567, 8.204, 8.691], [1.594, 2.268, 6.218], [10.159, 4.002, 5.606], [4.715, 6.122, 5.714], [6.066, 3.047, 6.52], [3.713, 5.956, 11.516], [5.458, 8.368, 10.15], [0.318, 7.854, 8.125], [0.245, 6.421, 8.899], [1.458, 0.055, 11.113], [8.157, 9.908, 6.591], [3.928, 2.602, 11.96], [4.162, 3.597, 8.578], [10.005, 3.222, 12.405], [3.104, 7.243, 12.164], [7.372, 3.883, 5.996], [3.384, 2.216, 8.179], [7.768, 0.681, 8.732], [3.17, 9.232, 7.483], [5.41, 7.195, 6.724], [4.111, 4.082, 10.028], [6.784, 6.278, 10.595], [1.707, 0.344, 12.732], [5.585, 6.609, 8.239], [2.811, 0.039, 6.59], [1.008, 4.703, 13.934], [9.612, 7.793, 7.005], [8.996, 4.578, 7.88], [4.389, 8.449, 6.792], [5.712, 3.369, 8.092], [3.867, 7.614, 13.562], [4.184, 0.05, 24.15], [3.571, 10.228, 18.516], [5.656, 0.051, 22.765], [4.049, 8.76, 17.196], [2.892, 8.807, 24.522], [8.177, 7.049, 22.57], [7.984, 8.794, 17.359], [0.858, 1.939, 20.936], [9.399, 1.909, 20.75], [8.18, 3.55, 22.572], [4.195, 8.266, 20.611], [4.184, 3.55, 24.152], [6.768, 5.303, 23.056], [7.012, 8.6, 20.9], [3.265, 3.746, 20.516], [5.651, 7.051, 22.762], [0.085, 1.8, 24.573], [0.085, 8.801, 24.575], [7.22, 3.993, 19.586], [10.122, 4.593, 17.192], [0.537, 4.771, 19.019], [3.528, 1.761, 20.301], [5.086, 3.521, 19.092], [2.931, 0.051, 22.564], [5.332, 8.799, 24.578], [5.513, 0.167, 20.134], [9.436, 3.55, 24.153], [2.483, 4.202, 18.629], [1.518, 5.305, 23.051], [7.194, 2.301, 20.564], [8.414, 4.96, 15.337], [3.945, 1.921, 16.924], [1.521, 1.802, 23.049], [0.4, 7.053, 22.76], [5.969, 8.332, 18.607], [6.771, 1.8, 23.058], [6.448, 0.637, 17.791], [1.651, 5.086, 20.914], [5.589, 8.015, 14.345], [7.209, 9.928, 19.358], [5.656, 3.551, 22.765], [1.797, 8.882, 20.85], [1.52, 8.803, 23.048], [0.405, 0.052, 22.759], [0.083, 5.302, 24.575], [5.33, 5.302, 24.578], [4.116, 5.62, 20.28], [4.834, 1.48, 18.724], [9.434, 7.051, 24.152], [8.182, 0.044, 22.572], [6.829, 5.375, 20.943], [9.354, 3.756, 19.792], [7.741, 3.872, 17.544], [3.45, 10.116, 20.575], [2.929, 3.553, 22.568], [9.439, 0.048, 24.151], [8.142, 5.303, 24.526], [8.145, 1.803, 24.527], [2.424, 7.044, 20.257], [2.889, 5.306, 24.522], [5.34, 9.647, 15.711], [8.937, 0.416, 19.63], [6.77, 8.801, 23.055], [2.924, 7.06, 22.566], [0.404, 3.553, 22.76], [2.892, 1.803, 24.521], [4.181, 7.052, 24.15], [5.333, 1.8, 24.578], [5.797, 7.094, 20.331], [6.072, 2.208, 15.682], [8.142, 8.8, 24.528], [4.288, 5.263, 17.978], [5.425, 7.122, 16.304], [1.107, 6.993, 14.952], [1.529, 6.843, 12.52], [9.784, 6.45, 13.34], [6.119, 5.873, 18.568], [1.142, 8.793, 15.109], [0.788, 6.638, 19.108], [6.281, 9.153, 12.946], [0.75, 6.222, 13.698], [3.387, 7.06, 18.258], [8.298, 6.292, 14.199], [5.778, 1.157, 13.238], [8.026, 10.396, 15.457], [8.586, 9.059, 15.954], [4.65, 2.748, 15.843], [6.461, 0.503, 16.01], [7.973, 7.891, 15.072], [8.652, 4.894, 16.855], [3.905, 2.567, 14.516], [4.601, 4.232, 16.239], [8.337, 6.296, 17.408], [2.529, 8.968, 16.115], [10.083, 9.035, 15.945], [6.814, 7.228, 17.461]]}, "run_times": ["melt and quench of 2 cells with the learned potential PET-MAD, 64 runs (168 atoms): 2,604 to 7,128 s each on 4 vCPUs (AMD EPYC, Intel Xeon).", "r²SCAN relaxation, 127 runs (168 atoms): 114 to 1,436 s each on 16 vCPUs (AMD EPYC, Intel Xeon).", "HSE06 single point, 4 runs (168 atoms): 409 to 771 s each on 16 vCPUs (AMD EPYC, Intel Xeon)."]}